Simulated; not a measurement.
{"formula": "Ca2CoIrO6", "space_group": "P2_1/c", "property": "altermagnetism and spin splitting", "method": {"name": "r²SCAN+U (U = 2.3 eV on Co)", "program": "dft", "known_error": "Its classing of a given order agreed with a second analysis for all 137 antiferromagnets in our tests, so it is as sure as the calculated order and structure."}, "notes": ["In the calculated order, spins are opposed in half of the Co–Ir pairs at 3.84 Å and in half at 3.87 Å. The real crystal's pattern can be another.", "The values leave out spin–orbit coupling.", "The remaining notes are on the crystal's structure and ground state.", "With spin–orbit coupling a gap in r²SCAN+U is usually too narrow, so it needn't be nearer the real one than the gap without.", "The magnetic orders were compared without spin–orbit coupling, which is strong on Ir, and can change which is lowest.", "r²SCAN+U can choose the wrong magnetic order, or give one to a crystal that really has none."], "caution": "The crystal's structure or ground state is in some doubt; see the notes after the results.", "structure": {"cell": {"a": 5.358, "b": 5.574, "c": 9.347, "beta": 124.7}, "sites": [["Ca", "4e", 0.2328, 0.0605, 0.7482], ["Co", "2a", 0, 0, 0], ["Ir", "2d", 0.5, 0, 0.5], ["O", "4e", 0.1616, 0.1919, 0.4542], ["O", "4e", 0.2612, 0.7111, 0.4482], ["O", "4e", 0.3517, 0.0298, 0.2575]], "relaxed_in": "r²SCAN+U (U = 2.3 eV on Co)", "starting_structure": "a calculated one from the Materials Project"}, "values": {"is_altermagnet": false, "largest_spin_moment_within_a_sphere_μB": 2.6, "best_other_order_less_best_altermagnet_meV_per_magnetic_atom": -21}, "ground_state": {"method": "r²SCAN+U", "program": "dft", "energy_above_hull_meV_per_atom": 7, "magnetic_order": "antiferromagnetic"}, "notes_on_the_results": {"notes": ["It isn't an altermagnet, since a translation takes one spin's atoms to the other's, which makes the two spins' bands the same at every k-point. Of the orders that were searched, the best altermagnet lies 21 meV per Co or Ir atom higher. That compares the best order of each sort on the structure and k-points of the search's rougher runs, and so leaves out what each gains by relaxing.", "The remaining notes are on the crystal's structure and ground state.", "In its magnetic order, a distortion shifts atoms by up to 0.02 Å, which is averaged out in the structure that is given.", "The ground state's band edges weren't searched for again with spin–orbit coupling, so its gap with that may be too wide.", "The crystal has moments on Ir, which has no U, and in our tests on such compounds the gap in r²SCAN+U was typically a third of HSE06's."]}}